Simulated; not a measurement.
{"material": "amorphous Al₀.₉La₀.₁O₁.₅ on Ge₇Sn", "family": "amorphous insulators on silicon, germanium and other cubic channels", "design": {"channel": "Ge7Sn", "host": "Al", "guest": "La", "share": 0.1, "nitrogen": 0}, "what": "one periodic stack of amorphous Al₀.₉La₀.₁O₁.₅ and Ge₇Sn(001), with two interfaces", "formula": "Al54La6Sn12Ge76O106", "method": "A stack is periodic, with two abrupt interfaces on Ge₇Sn(001), and has no native oxide, interlayer, hydrogen or fixed charge. The insulator has just enough extra anions to take the electrons of the faces' cut bonds. The channel is an unstrained, ordered cell of eight atoms, and not a random alloy. The insulator was melted and quenched between the faces by the learned potential PET-MAD, with every mass set to 25 u, under restraints that keep the channel whole, its back bonds free of anions, the anions apart and the film unpolarised. Then r²SCAN relaxed it for up to about eight steps at one k-point, with the channel's inner planes held, and lined up the two sides by the potentials at their atoms. The insulator's edges are medians over 6 cells of the glass alone, which PET-MAD quenched and r²SCAN relaxed. They are from PBE0 with 1/ε∞ of exact exchange, in one snapshot of PET-MAD's zero-point and 300 K vibrations. The channel's edges are HSE06's at r²SCAN's lattice, with the valence edge raised as spin–orbit coupling raises r²SCAN's. The code is our DFT code, but for the channel's lattice and spin–orbit shift and the glass's ε∞, which are VASP's.", "check_against_measurements": {"summary": "This method failed its check, against internal photoemission from one group on 12 channels and photoemission from seven groups on silicon. Between channels, a change in the insulator's conduction edge over the channel's valence edge was 0.68 eV off (root mean square), where 0.5 was allowed and predicting no change gives 0.70. A change of insulator was 0.69 eV off for electrons, against 0.64, and 0.87 for holes, against 0.92. Without silica, both were about twice as far off as predicting no change. Against internal photoemission, the conduction edges of insulators other than silica lay 0.5 eV too low on silicon, on average, and 0.5 eV too high on germanium. Barriers for holes were 0.7 eV too high on average, and Al₂O₃'s and HfO₂'s on silicon 0.9 to 2.3 eV too high. Nine of the alloy channels weren't compared, SiGe among them. The channel's gap, which the barrier for electrons subtracts, is unchecked, as are the density, the permittivity and the bonds.", "properties": {}}, "caveats": ["The potential feels no long-range field, and it sets where the ions near the interface end up, and so the interface's dipole. Melting eight pairs again in r²SCAN moved their mean barriers by up to 0.7 eV, and the standard errors leave that out.", "A stack has a gap if r²SCAN gives it over 0.3 eV at its one k-point. The others are averaged in, and the mean is unsound if they are the majority.", "By our own rule, a cell is partly crystallised if its cations' strongest Bragg peak is over half a perfect crystal's. Glassy ones have 0.15 to 0.4 of it, and some lie between.", "The hybrid's gaps of these glasses can miss those of real films by about 2 eV either way. Silica's is 9.9 eV against a measured 8.9 (Afanas'ev and Stesmans, 2000)."], "caution": "Some of these results are doubtful; see the notes after them.", "against_photoemission": "This very pair wasn't compared. In the check's Al₂O₃ on Ge₇Sn, the insulator's conduction edge over the channel's valence edge is within 0.1 eV of one group's measured value, and the barrier for holes is 0.97 eV above what follows from that group's gap of the insulator. This design may miss by another amount.", "this_stack": {"electron_barrier_ev": 2.72, "hole_barrier_ev": 4.32, "r2scan_gap_at_one_k_point_ev": 0.614}, "mean_of_all_stacks": {"electron_barrier_ev": null, "hole_barrier_ev": null, "percent_with_a_gap": 30.0}, "partly_crystallised": false, "strongest_bragg_peak_of_the_cations": 0.206, "mean_atom_of_the_channel_faces": {"bonds_to_insulator_anions": 2.125, "bonds_to_insulator_cations": 0.062, "bonds_along_the_face": 0.0, "share_with_under_four_bonds": 0.0}, "largest_force_left_ev_angstrom": 0.125, "quench_ps": 13.8, "structure_from_learned_potential": {"lattice_angstrom": [[11.592, 0.0, 0.0], [0.0, 11.592, 0.0], [0.0, 0.0, 31.689]], "sites_fractional": [["Ge", 0.9832, 0.9732, 0.4459], ["Ge", 0.2648, 0.2882, 0.4608], ["Ge", 0.0435, 0.5577, 0.4636], ["Ge", 0.2276, 0.7948, 0.4597], ["Ge", 0.5443, 0.0276, 0.4664], ["Ge", 0.7216, 0.2599, 0.4607], ["Ge", 0.5021, 0.4894, 0.4454], ["Ge", 0.713, 0.7602, 0.4641], ["Ge", 0.1285, 0.3993, 0.4154], ["Sn", 0.375, 0.118, 0.4207], ["Ge", 0.1219, 0.8776, 0.4014], ["Sn", 0.3723, 0.6553, 0.4178], ["Ge", 0.6266, 0.369, 0.4038], ["Sn", 0.8748, 0.1482, 0.416], ["Ge", 0.6289, 0.8927, 0.4119], ["Sn", 0.8624, 0.634, 0.4204], ["Ge", 0.01, 0.2668, 0.3682], ["Ge", 0.2519, 0.0037, 0.365], ["Ge", 0.9949, 0.745, 0.365], ["Ge", 0.2559, 0.5113, 0.3674], ["Ge", 0.495, 0.2442, 0.3656], ["Ge", 0.7565, 0.0079, 0.3665], ["Ge", 0.5074, 0.7651, 0.3669], ["Ge", 0.7524, 0.4998, 0.3662], ["Ge", 0.125, 0.125, 0.3216], ["Ge", 0.375, 0.375, 0.3216], ["Ge", 0.125, 0.625, 0.3216], ["Ge", 0.375, 0.875, 0.3216], ["Ge", 0.625, 0.125, 0.3216], ["Ge", 0.875, 0.375, 0.3216], ["Ge", 0.625, 0.625, 0.3216], ["Ge", 0.875, 0.875, 0.3216], ["Ge", 0.0041, 0.9959, 0.2774], ["Ge", 0.2459, 0.2541, 0.2774], ["Ge", 0.0041, 0.4959, 0.2774], ["Ge", 0.2459, 0.7541, 0.2774], ["Ge", 0.5041, 0.9959, 0.2774], ["Ge", 0.7459, 0.2541, 0.2774], ["Ge", 0.5041, 0.4959, 0.2774], ["Ge", 0.7459, 0.7541, 0.2774], ["Ge", 0.125, 0.375, 0.2301], ["Sn", 0.375, 0.125, 0.2301], ["Ge", 0.125, 0.875, 0.2301], ["Sn", 0.375, 0.625, 0.2301], ["Ge", 0.625, 0.375, 0.2301], ["Sn", 0.875, 0.125, 0.2301], ["Ge", 0.625, 0.875, 0.2301], ["Sn", 0.875, 0.625, 0.2301], ["Ge", 0.0041, 0.2541, 0.1829], ["Ge", 0.2459, 0.9959, 0.1829], ["Ge", 0.0041, 0.7541, 0.1829], ["Ge", 0.2459, 0.4959, 0.1829], ["Ge", 0.5041, 0.2541, 0.1829], ["Ge", 0.7459, 0.9959, 0.1829], ["Ge", 0.5041, 0.7541, 0.1829], ["Ge", 0.7459, 0.4959, 0.1829], ["Ge", 0.125, 0.125, 0.1387], ["Ge", 0.375, 0.375, 0.1387], ["Ge", 0.125, 0.625, 0.1387], ["Ge", 0.375, 0.875, 0.1387], ["Ge", 0.625, 0.125, 0.1387], ["Ge", 0.875, 0.375, 0.1387], ["Ge", 0.625, 0.625, 0.1387], ["Ge", 0.875, 0.875, 0.1387], ["Ge", 0.0084, 0.9891, 0.0924], ["Ge", 0.2493, 0.2519, 0.0936], ["Ge", 0.0087, 0.4909, 0.0919], ["Ge", 0.2561, 0.7432, 0.0963], ["Ge", 0.511, 0.9884, 0.094], ["Ge", 0.7506, 0.2528, 0.0918], ["Ge", 0.4998, 0.4968, 0.0927], ["Ge", 0.7539, 0.7521, 0.0907], ["Ge", 0.1394, 0.374, 0.044], ["Sn", 0.3735, 0.1102, 0.0489], ["Ge", 0.1324, 0.8517, 0.0503], ["Sn", 0.3829, 0.6313, 0.0413], ["Ge", 0.6128, 0.3678, 0.0462], ["Sn", 0.9044, 0.1406, 0.0443], ["Ge", 0.6383, 0.8816, 0.0427], ["Sn", 0.8793, 0.6144, 0.0417], ["Ge", 0.0292, 0.2611, 0.9859], ["Ge", 0.2627, 0.9584, 0.0041], ["Ge", 0.0349, 0.7216, 0.9953], ["Ge", 0.2418, 0.5119, 0.9878], ["Ge", 0.5085, 0.2228, 0.9982], ["Ge", 0.7426, 0.0435, 0.9999], ["Ge", 0.545, 0.7396, 0.9935], ["Ge", 0.7194, 0.5014, 0.9999], ["O", 0.9595, 0.7784, 0.7788], ["O", 0.4267, 0.9185, 0.8797], ["O", 0.2209, 0.7275, 0.5482], ["O", 0.7658, 0.9724, 0.7478], ["O", 0.6558, 0.5335, 0.7151], ["O", 0.7253, 0.6914, 0.8905], ["Al", 0.8821, 0.8828, 0.5191], ["Al", 0.092, 0.5132, 0.9154], ["Al", 0.593, 0.4296, 0.7525], ["Al", 0.3276, 0.8066, 0.6398], ["O", 0.8123, 0.5634, 0.6529], ["O", 0.5543, 0.8362, 0.7436], ["O", 0.1051, 0.5758, 0.8089], ["Al", 0.7766, 0.4036, 0.5498], ["Al", 0.5646, 0.6891, 0.8914], ["O", 0.8, 0.0399, 0.9474], ["Al", 0.5227, 0.0247, 0.8635], ["O", 0.6636, 0.513, 0.5592], ["La", 0.0946, 0.3693, 0.8059], ["Al", 0.1061, 0.4281, 0.7015], ["Al", 0.2487, 0.0366, 0.7012], ["Al", 0.2489, 0.8794, 0.5517], ["Al", 0.3284, 0.2913, 0.7432], ["O", 0.1133, 0.0564, 0.6661], ["Al", 0.499, 0.5834, 0.81], ["O", 0.033, 0.9573, 0.4987], ["O", 0.5321, 0.533, 0.8927], ["Al", 0.8236, 0.7453, 0.8083], ["O", 0.7302, 0.7176, 0.7663], ["O", 0.0249, 0.9812, 0.8938], ["O", 0.7116, 0.7608, 0.689], ["O", 0.572, 0.4659, 0.6412], ["O", 0.0095, 0.157, 0.8377], ["Al", 0.2794, 0.9443, 0.776], ["O", 0.5988, 0.2853, 0.9019], ["Al", 0.042, 0.0455, 0.5429], ["Al", 0.7166, 0.9962, 0.8013], ["O", 0.8357, 0.5821, 0.8146], ["O", 0.7394, 0.3666, 0.759], ["La", 0.8365, 0.7266, 0.6163], ["O", 0.3285, 0.951, 0.6646], ["O", 0.2101, 0.5791, 0.8899], ["Al", 0.1032, 0.6647, 0.6452], ["O", 0.7953, 0.1202, 0.8106], ["Al", 0.0899, 0.9327, 0.6317], ["O", 0.3626, 0.3507, 0.6486], ["Al", 0.5609, 0.591, 0.5262], ["O", 0.5463, 0.7895, 0.9389], ["O", 0.1348, 0.9617, 0.5771], ["O", 0.937, 0.9232, 0.631], ["O", 0.3441, 0.3698, 0.892], ["O", 0.7347, 0.0964, 0.6312], ["Al", 0.5937, 0.8584, 0.5477], ["Al", 0.7663, 0.4428, 0.812], ["Al", 0.2417, 0.2629, 0.6542], ["O", 0.2679, 0.9007, 0.4966], ["O", 0.2137, 0.1799, 0.8786], ["O", 0.1688, 0.4117, 0.9507], ["O", 0.4393, 0.1535, 0.8601], ["O", 0.087, 0.1812, 0.5357], ["Al", 0.5983, 0.0259, 0.6282], ["Al", 0.8408, 0.5984, 0.873], ["O", 0.6473, 0.9138, 0.5947], ["O", 0.2861, 0.3022, 0.5186], ["O", 0.1562, 0.5523, 0.6765], ["O", 0.5695, 0.9711, 0.8128], ["O", 0.9253, 0.1746, 0.6265], ["O", 0.3357, 0.6496, 0.6213], ["O", 0.2183, 0.3983, 0.7368], ["O", 0.8279, 0.2421, 0.8966], ["O", 0.1077, 0.7015, 0.4777], ["Al", 0.1878, 0.2634, 0.5607], ["Al", 0.3692, 0.6866, 0.5687], ["O", 0.2819, 0.1881, 0.7019], ["O", 0.3656, 0.5324, 0.9567], ["Al", 0.6369, 0.4321, 0.9029], ["O", 0.9498, 0.7698, 0.5461], ["O", 0.9255, 0.3586, 0.9687], ["O", 0.9382, 0.5259, 0.9086], ["O", 0.1595, 0.0031, 0.9672], ["La", 0.8308, 0.8779, 0.9028], ["O", 0.7609, 0.4522, 0.8715], ["O", 0.0994, 0.3031, 0.6677], ["Al", 0.8554, 0.3197, 0.7262], ["O", 0.6077, 0.4723, 0.8066], ["O", 0.3742, 0.9958, 0.7386], ["Al", 0.3007, 0.1484, 0.8357], ["Al", 0.7038, 0.4724, 0.6673], ["O", 0.1557, 0.9784, 0.7453], ["Al", 0.4033, 0.4102, 0.5224], ["O", 0.4669, 0.3442, 0.5693], ["Al", 0.5882, 0.4113, 0.5915], ["O", 0.9745, 0.7145, 0.6689], ["O", 0.0964, 0.3878, 0.8768], ["O", 0.0803, 0.2123, 0.9349], ["O", 0.6129, 0.6467, 0.4769], ["Al", 0.7828, 0.2418, 0.6307], ["O", 0.0469, 0.5386, 0.5199], ["O", 0.6412, 0.6231, 0.9816], ["O", 0.3675, 0.8711, 0.9783], ["O", 0.9319, 0.7254, 0.8583], ["O", 0.7081, 0.3141, 0.5902], ["La", 0.9651, 0.0146, 0.7744], ["O", 0.89, 0.013, 0.5544], ["O", 0.4006, 0.6983, 0.8943], ["O", 0.1688, 0.804, 0.6414], ["Al", 0.7048, 0.1591, 0.9197], ["Al", 0.6154, 0.6846, 0.7312], ["O", 0.3635, 0.8496, 0.586], ["O", 0.4019, 0.5572, 0.5387], ["O", 0.6404, 0.1541, 0.9749], ["O", 0.507, 0.1379, 0.618], ["Al", 0.6786, 0.8938, 0.7134], ["O", 0.465, 0.3604, 0.7381], ["O", 0.368, 0.4055, 0.461], ["O", 0.6538, 0.0485, 0.8869], ["O", 0.7955, 0.8881, 0.8278], ["Al", 0.111, 0.9046, 0.9299], ["O", 0.1797, 0.7685, 0.8322], ["Al", 0.0362, 0.4758, 0.5728], ["O", 0.2682, 0.1985, 0.6031], ["La", 0.3867, 0.5398, 0.6795], ["O", 0.4196, 0.7611, 0.6829], ["Al", 0.0149, 0.1753, 0.672], ["O", 0.5789, 0.9668, 0.68], ["O", 0.8978, 0.4342, 0.5763], ["O", 0.6271, 0.1524, 0.4819], ["O", 0.002, 0.8092, 0.95], ["O", 0.253, 0.0055, 0.8262], ["O", 0.8643, 0.883, 0.462], ["O", 0.7755, 0.3322, 0.6759], ["Al", 0.5128, 0.832, 0.7985], ["Al", 0.0424, 0.7137, 0.8192], ["Al", 0.3879, 0.8276, 0.9251], ["O", 0.0534, 0.6185, 0.5946], ["Al", 0.2314, 0.6203, 0.8376], ["O", 0.7278, 0.435, 0.9481], ["O", 0.3626, 0.552, 0.8303], ["O", 0.8904, 0.3471, 0.8157], ["Al", 0.4472, 0.9044, 0.7013], ["Al", 0.2898, 0.8685, 0.8534], ["O", 0.237, 0.8548, 0.9062], ["La", 0.8813, 0.6327, 0.7219], ["Al", 0.8603, 0.0361, 0.6087], ["Al", 0.3672, 0.5389, 0.8995], ["O", 0.5235, 0.9512, 0.5125], ["O", 0.5544, 0.7162, 0.8322], ["Al", 0.8693, 0.2169, 0.8424], ["O", 0.3625, 0.8344, 0.8011], ["O", 0.7816, 0.3452, 0.4999], ["O", 0.5434, 0.4482, 0.4978], ["O", 0.4189, 0.2259, 0.9536], ["Al", 0.2004, 0.3126, 0.9083], ["O", 0.7298, 0.8221, 0.5185], ["O", 0.9371, 0.186, 0.7207], ["O", 0.4931, 0.6126, 0.755], ["O", 0.9689, 0.4277, 0.7274], ["Al", 0.4156, 0.2476, 0.609], ["Al", 0.8603, 0.3898, 0.9202], ["O", 0.1199, 0.6104, 0.9682], ["Al", 0.0724, 0.1231, 0.8881], ["O", 0.5254, 0.7223, 0.5536], ["Al", 0.448, 0.2617, 0.9013], ["Al", 0.0759, 0.6852, 0.541], ["O", 0.1498, 0.3906, 0.5834], ["O", 0.2804, 0.2358, 0.7922]]}, "structure_after_r2scan": {"lattice_angstrom": [[11.592, 0.0, 0.0], [0.0, 11.592, 0.0], [0.0, 0.0, 31.689]], "sites_fractional": [["Ge", 0.9779, 0.9681, 0.4469], ["Ge", 0.2569, 0.2859, 0.4613], ["Ge", 0.0356, 0.5508, 0.4642], ["Ge", 0.2214, 0.7864, 0.4601], ["Ge", 0.5392, 0.0234, 0.4669], ["Ge", 0.7156, 0.2542, 0.4607], ["Ge", 0.4939, 0.4821, 0.4453], ["Ge", 0.7087, 0.757, 0.4643], ["Ge", 0.1255, 0.3989, 0.4153], ["Sn", 0.3689, 0.1161, 0.4225], ["Ge", 0.1175, 0.8741, 0.4024], ["Sn", 0.3729, 0.6527, 0.4185], ["Ge", 0.6215, 0.3658, 0.4042], ["Sn", 0.8739, 0.1458, 0.4172], ["Ge", 0.6272, 0.8923, 0.4128], ["Sn", 0.8577, 0.6305, 0.4216], ["Ge", 0.0073, 0.2648, 0.3679], ["Ge", 0.2488, 0.0008, 0.3652], ["Ge", 0.9918, 0.7413, 0.3651], ["Ge", 0.2553, 0.51, 0.3675], ["Ge", 0.4911, 0.2406, 0.3655], ["Ge", 0.7554, 0.0058, 0.3665], ["Ge", 0.5068, 0.765, 0.3668], ["Ge", 0.7498, 0.4969, 0.366], ["Ge", 0.125, 0.125, 0.3216], ["Ge", 0.375, 0.375, 0.3216], ["Ge", 0.125, 0.625, 0.3216], ["Ge", 0.375, 0.875, 0.3216], ["Ge", 0.625, 0.125, 0.3216], ["Ge", 0.875, 0.375, 0.3216], ["Ge", 0.625, 0.625, 0.3216], ["Ge", 0.875, 0.875, 0.3216], ["Ge", 0.0041, 0.9959, 0.2774], ["Ge", 0.2459, 0.2541, 0.2774], ["Ge", 0.0041, 0.4959, 0.2774], ["Ge", 0.2459, 0.7541, 0.2774], ["Ge", 0.5041, 0.9959, 0.2774], ["Ge", 0.7459, 0.2541, 0.2774], ["Ge", 0.5041, 0.4959, 0.2774], ["Ge", 0.7459, 0.7541, 0.2774], ["Ge", 0.125, 0.375, 0.2301], ["Sn", 0.375, 0.125, 0.2301], ["Ge", 0.125, 0.875, 0.2301], ["Sn", 0.375, 0.625, 0.2301], ["Ge", 0.625, 0.375, 0.2301], ["Sn", 0.875, 0.125, 0.2301], ["Ge", 0.625, 0.875, 0.2301], ["Sn", 0.875, 0.625, 0.2301], ["Ge", 0.0041, 0.2541, 0.1829], ["Ge", 0.2459, 0.9959, 0.1829], ["Ge", 0.0041, 0.7541, 0.1829], ["Ge", 0.2459, 0.4959, 0.1829], ["Ge", 0.5041, 0.2541, 0.1829], ["Ge", 0.7459, 0.9959, 0.1829], ["Ge", 0.5041, 0.7541, 0.1829], ["Ge", 0.7459, 0.4959, 0.1829], ["Ge", 0.125, 0.125, 0.1387], ["Ge", 0.375, 0.375, 0.1387], ["Ge", 0.125, 0.625, 0.1387], ["Ge", 0.375, 0.875, 0.1387], ["Ge", 0.625, 0.125, 0.1387], ["Ge", 0.875, 0.375, 0.1387], ["Ge", 0.625, 0.625, 0.1387], ["Ge", 0.875, 0.875, 0.1387], ["Ge", 0.0065, 0.9904, 0.0932], ["Ge", 0.2485, 0.2521, 0.0942], ["Ge", 0.0092, 0.4889, 0.0924], ["Ge", 0.256, 0.7437, 0.097], ["Ge", 0.5094, 0.9894, 0.0947], ["Ge", 0.7518, 0.2522, 0.0924], ["Ge", 0.4983, 0.4978, 0.0931], ["Ge", 0.7533, 0.7529, 0.0914], ["Ge", 0.1421, 0.3766, 0.0444], ["Sn", 0.3719, 0.1106, 0.0492], ["Ge", 0.1296, 0.853, 0.0522], ["Sn", 0.3785, 0.6307, 0.0416], ["Ge", 0.613, 0.3676, 0.0479], ["Sn", 0.902, 0.1389, 0.0436], ["Ge", 0.6348, 0.8818, 0.0438], ["Sn", 0.8783, 0.6135, 0.0425], ["Ge", 0.0259, 0.267, 0.9885], ["Ge", 0.2575, 0.9589, 0.0063], ["Ge", 0.0324, 0.7243, 0.9977], ["Ge", 0.2392, 0.5148, 0.9898], ["Ge", 0.5067, 0.2256, 0.0002], ["Ge", 0.7372, 0.0438, 0.0017], ["Ge", 0.5398, 0.7397, 0.9968], ["Ge", 0.7158, 0.5021, 0.0024], ["O", 0.9536, 0.7762, 0.78], ["O", 0.4224, 0.9191, 0.8826], ["O", 0.2137, 0.7202, 0.5496], ["O", 0.7569, 0.9698, 0.749], ["O", 0.65, 0.5313, 0.7153], ["O", 0.7199, 0.6921, 0.8932], ["Al", 0.8768, 0.8769, 0.5199], ["Al", 0.0865, 0.5143, 0.9174], ["Al", 0.5841, 0.4323, 0.7542], ["Al", 0.3197, 0.7997, 0.6412], ["O", 0.8024, 0.5612, 0.6523], ["O", 0.5474, 0.8319, 0.745], ["O", 0.1017, 0.5761, 0.8109], ["Al", 0.7687, 0.3971, 0.5505], ["Al", 0.5589, 0.6894, 0.8936], ["O", 0.7923, 0.0357, 0.9493], ["Al", 0.5171, 0.0246, 0.865], ["O", 0.6562, 0.5078, 0.5594], ["La", 0.0882, 0.3701, 0.8076], ["Al", 0.0979, 0.4232, 0.7022], ["Al", 0.242, 0.0315, 0.7029], ["Al", 0.2414, 0.872, 0.5526], ["Al", 0.3218, 0.2887, 0.7447], ["O", 0.1059, 0.0513, 0.668], ["Al", 0.4946, 0.581, 0.8126], ["O", 0.027, 0.9499, 0.5001], ["O", 0.5277, 0.5339, 0.895], ["Al", 0.8172, 0.742, 0.8087], ["O", 0.7246, 0.7133, 0.7669], ["O", 0.0186, 0.9837, 0.8966], ["O", 0.7038, 0.7584, 0.6898], ["O", 0.5631, 0.4625, 0.6416], ["O", 0.0048, 0.1584, 0.84], ["Al", 0.2734, 0.9419, 0.7785], ["O", 0.5935, 0.2854, 0.9045], ["Al", 0.0351, 0.0384, 0.5441], ["Al", 0.7101, 0.9941, 0.8026], ["O", 0.8285, 0.5812, 0.8169], ["O", 0.7323, 0.3674, 0.7604], ["La", 0.8243, 0.7261, 0.6168], ["O", 0.3202, 0.9442, 0.6664], ["O", 0.2046, 0.5801, 0.8921], ["Al", 0.0933, 0.6593, 0.6453], ["O", 0.791, 0.116, 0.8129], ["Al", 0.0829, 0.9275, 0.633], ["O", 0.3561, 0.3427, 0.6496], ["Al", 0.5541, 0.5867, 0.5259], ["O", 0.54, 0.7875, 0.9419], ["O", 0.1277, 0.955, 0.5785], ["O", 0.9296, 0.9215, 0.6328], ["O", 0.3386, 0.37, 0.8942], ["O", 0.7261, 0.0922, 0.6321], ["Al", 0.5897, 0.8525, 0.548], ["Al", 0.76, 0.4412, 0.8136], ["Al", 0.2353, 0.2551, 0.6556], ["O", 0.262, 0.8913, 0.4977], ["O", 0.2078, 0.1812, 0.8809], ["O", 0.163, 0.4141, 0.9524], ["O", 0.4327, 0.1532, 0.8625], ["O", 0.0788, 0.1747, 0.5376], ["Al", 0.5905, 0.0198, 0.6285], ["Al", 0.8352, 0.5988, 0.8751], ["O", 0.6428, 0.9061, 0.5959], ["O", 0.2768, 0.2968, 0.5193], ["O", 0.1452, 0.5491, 0.6778], ["O", 0.563, 0.9694, 0.8146], ["O", 0.9169, 0.1708, 0.6278], ["O", 0.3297, 0.6438, 0.6224], ["O", 0.2113, 0.3947, 0.7372], ["O", 0.8229, 0.2411, 0.8989], ["O", 0.1011, 0.6933, 0.4786], ["Al", 0.1797, 0.2579, 0.5618], ["Al", 0.3635, 0.6814, 0.5696], ["O", 0.2754, 0.183, 0.704], ["O", 0.3617, 0.5307, 0.9576], ["Al", 0.6318, 0.4322, 0.9049], ["O", 0.9436, 0.763, 0.547], ["O", 0.9184, 0.3603, 0.9713], ["O", 0.9328, 0.5273, 0.9113], ["O", 0.1536, 0.0044, 0.9699], ["La", 0.8254, 0.878, 0.9031], ["O", 0.7567, 0.4518, 0.874], ["O", 0.0935, 0.2968, 0.6693], ["Al", 0.846, 0.3176, 0.7271], ["O", 0.6018, 0.4692, 0.8093], ["O", 0.3671, 0.9895, 0.7401], ["Al", 0.2942, 0.1486, 0.8378], ["Al", 0.6954, 0.4691, 0.6673], ["O", 0.1494, 0.9755, 0.7478], ["Al", 0.3957, 0.4056, 0.5225], ["O", 0.4583, 0.3388, 0.5697], ["Al", 0.5791, 0.4079, 0.5916], ["O", 0.9649, 0.7124, 0.6686], ["O", 0.0907, 0.3892, 0.8786], ["O", 0.076, 0.2141, 0.9377], ["O", 0.6067, 0.6462, 0.4777], ["Al", 0.7745, 0.2381, 0.6317], ["O", 0.0407, 0.53, 0.5205], ["O", 0.6372, 0.6242, 0.9855], ["O", 0.361, 0.8687, 0.9812], ["O", 0.927, 0.7247, 0.8597], ["O", 0.6985, 0.3099, 0.5915], ["La", 0.9569, 0.012, 0.7732], ["O", 0.8833, 0.0063, 0.5558], ["O", 0.3945, 0.6996, 0.8961], ["O", 0.1607, 0.7979, 0.6429], ["Al", 0.6994, 0.1587, 0.9214], ["Al", 0.6093, 0.6811, 0.7319], ["O", 0.3553, 0.843, 0.5874], ["O", 0.3954, 0.5521, 0.5398], ["O", 0.6377, 0.1556, 0.9773], ["O", 0.4981, 0.1305, 0.6181], ["Al", 0.6701, 0.8912, 0.7142], ["O", 0.4575, 0.3591, 0.7398], ["O", 0.3588, 0.404, 0.4628], ["O", 0.6477, 0.0491, 0.8887], ["O", 0.7869, 0.8838, 0.8287], ["Al", 0.1053, 0.9067, 0.9322], ["O", 0.1736, 0.7693, 0.8351], ["Al", 0.0283, 0.4684, 0.5735], ["O", 0.2602, 0.1919, 0.6041], ["La", 0.3784, 0.5331, 0.68], ["O", 0.4112, 0.7546, 0.6849], ["Al", 0.0071, 0.1707, 0.673], ["O", 0.5698, 0.9619, 0.6806], ["O", 0.8903, 0.4254, 0.5771], ["O", 0.6203, 0.1487, 0.4827], ["O", 0.997, 0.811, 0.9528], ["O", 0.2493, 0.005, 0.8285], ["O", 0.8568, 0.8813, 0.4633], ["O", 0.767, 0.3292, 0.6768], ["Al", 0.5072, 0.83, 0.8], ["Al", 0.0374, 0.7138, 0.8206], ["Al", 0.3829, 0.8276, 0.9278], ["O", 0.0465, 0.6109, 0.595], ["Al", 0.2268, 0.6218, 0.8399], ["O", 0.7214, 0.436, 0.9505], ["O", 0.3579, 0.5517, 0.8335], ["O", 0.8832, 0.3456, 0.8176], ["Al", 0.4389, 0.8984, 0.7025], ["Al", 0.2855, 0.8686, 0.8562], ["O", 0.2319, 0.8568, 0.909], ["La", 0.8739, 0.6296, 0.7216], ["Al", 0.852, 0.0323, 0.6096], ["Al", 0.3623, 0.539, 0.9008], ["O", 0.5198, 0.9466, 0.5133], ["O", 0.5496, 0.7151, 0.834], ["Al", 0.8639, 0.2153, 0.8441], ["O", 0.3573, 0.8327, 0.8039], ["O", 0.7751, 0.3377, 0.5008], ["O", 0.5364, 0.444, 0.4979], ["O", 0.416, 0.2275, 0.956], ["Al", 0.1947, 0.3146, 0.9103], ["O", 0.7254, 0.8163, 0.5198], ["O", 0.9284, 0.1833, 0.7217], ["O", 0.4907, 0.6045, 0.7572], ["O", 0.9608, 0.4243, 0.7283], ["Al", 0.4077, 0.241, 0.6091], ["Al", 0.8544, 0.3911, 0.9225], ["O", 0.1162, 0.6127, 0.9713], ["Al", 0.0662, 0.1256, 0.8905], ["O", 0.5192, 0.7172, 0.5545], ["Al", 0.4425, 0.2622, 0.9033], ["Al", 0.0691, 0.6775, 0.5413], ["O", 0.142, 0.3841, 0.5853], ["O", 0.2739, 0.2359, 0.7943]]}, "definitions": "The barrier for holes is the channel's valence edge less the insulator's, and that for electrons is the insulator's conduction edge less the channel's. By our own rule, the glass's valence edge passes over one filled level for every 20 anions, which in oxides usually puts it 0.2 to 0.7 eV under the highest, and with nitrogen can put it further. Its conduction edge passes over up to as many empty levels that are spread over fewer than ten atoms.", "notes_on_the_results": {"caveats": ["The channel has next to no gap in this calculation, and any that the real one has would lower the barrier for electrons."], "why_null": "Most of this design's stacks have no gap, so charge can cross their interfaces and pin the line-up. The mean barriers are left null, as are those of each stack with no gap."}, "run_times": ["r²SCAN and HSE06 on the channel's crystal in our DFT code (8 atoms): 55 s on 16 vCPUs (Intel Xeon).", "melt, quench and vibrations of the glass with PET-MAD, 6 runs (120 atoms): 2,777 to 2,895 s each on 4 vCPUs (AMD EPYC).", "r²SCAN relaxation of the glass in our DFT code, 6 runs (120 atoms): 106 to 367 s each on 16 vCPUs (AMD EPYC, Intel Xeon).", "levels of the glass in our DFT code, once with HSE06 and twice with dielectric-dependent PBE0, 6 runs (120 atoms): 172 to 497 s each on 16 vCPUs (AMD EPYC, Intel Xeon).", "melt and quench of the insulator on the channel with PET-MAD, 10 runs (254 atoms): 532 to 3,785 s each on 16 vCPUs (AMD EPYC, Intel Xeon).", "r²SCAN relaxation of the stack in our DFT code, 10 runs (254 atoms): 186 to 644 s each on 16 vCPUs (AMD EPYC, Intel Xeon)."]}